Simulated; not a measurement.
{"formula": "CsCoAcF6", "space_group": "Imma", "property": "orbital make-up of the electronic states", "method": {"name": "r²SCAN+U (U = 2.3 eV on Co), with Löwdin's projections of the states", "program": "our DFT code", "known_error": "In our tests on eleven compounds of Cr to Ni, VASP's U, which acts on other orbitals than our DFT code's, gave the d states 1 to 9 points more of the valence edge, in one made the lowest empty state another band's, and moved the d states' centre up by up to 0.4 eV and the anion's p down by up to 0.6 in the five where those were compared, while another choice of orbitals often changes a share by 10 to 60% of itself."}, "notes": ["Our DFT code projects the states on free atoms' orbitals, made orthogonal by Löwdin's method, and our own script averages over energy, so counts and shares are approximate.", "A shell's centre is the mean energy of the middle 80% of its filled states, over all its element's atoms, and its marks are the means around their 10% and 90% points. Its count includes its share of the bonds, so a formally empty shell has one too.", "What a shell has below the lowest energy that is counted, as in the 2s bands of N, O and F, is left out, so its count can be short.", "Energies are from the valence-band top, and states are counted down to −12 eV, or −17 for Cs 5p. A shell may have gaps between its marks, so its centre is a mean and needn't be a level. Weight in a distant band can pull a mark far out, and the centre too.", "The U lowers the filled states of the shell that it acts on and raises the empty ones, so these figures depend on its size.", "The shares of the highest filled and the lowest empty state are means over any states that are degenerate with them. Those within 0.3 eV can differ, since a flatter band nearby can outweigh that state.", "The rest of the states lies in shells that aren't named, such as most elements' outer s, or in no orbital, as between the atoms. Most metals' empty p shells aren't projected on, so their neighbours' counts and shares take in part of that weight.", "The empty d shell of Cs isn't projected on, so the other atoms' shares take in part of that weight.", "The d shell of Ac is wide enough to take in part of the neighbours' states, so its weight in the filled states can be too high.", "The f shell of Ac is empty in the free atom, so its count is mixed in from other states, and its weight in the filled states depends much on the projection.", "These states are calculated without spin–orbit coupling, which would split Cs 5p.", "The remaining notes are on the crystal's structure and ground state.", "In our tests on five chlorides and bromides, the gap in r²SCAN with a U was up to 1.5 eV too narrow. We have tested no fluoride, whose gap may be several eV too narrow.", "r²SCAN+U can choose the wrong magnetic order, or give one to a crystal that really has none."], "caution": "The crystal's structure or ground state is in some doubt; see the notes after the results.", "structure": {"cell": {"a": 7.639, "b": 8.313, "c": 10.417}, "sites": [["Cs", "4e", 0, 0.25, 0.5833], ["Co", "4c", 0.25, 0.25, 0.25], ["Ac", "4a", 0, 0, 0], ["F", "4e", 0, 0.25, 0.1634], ["F", "4e", 0, 0.25, 0.8761], ["F", "16j", 0.226, 0.0734, 0.3824]], "relaxed_in": "r²SCAN+U (U = 2.3 eV on Co)", "starting_structure": "a calculated one from the Alexandria database"}, "values": {"filled_shells": {"Cs 5p": {"electrons_per_atom": 5.9, "centre_eV": -6.59, "lower_mark_eV": -6.7, "upper_mark_eV": -5.4}, "Co 3d": {"electrons_per_atom": 7.1, "centre_eV": -2.05, "lower_mark_eV": -5.0, "upper_mark_eV": -0.1}, "Ac 6d": {"electrons_per_atom": 0.8, "centre_eV": -4.31, "lower_mark_eV": -5.8, "upper_mark_eV": -2.8}, "Ac 5f": {"electrons_per_atom": 0.4, "centre_eV": -3.79, "lower_mark_eV": -5.7, "upper_mark_eV": -2.5}, "F 2p": {"electrons_per_atom": 5.6, "centre_eV": -3.53, "lower_mark_eV": -5.1, "upper_mark_eV": -2.3}}, "shares_within_0.3_eV_of_the_valence_band_top_percent": {"Co 3d": 87, "F 2p": 11, "the rest": 1}, "shares_within_0.3_eV_of_the_conduction_band_bottom_percent": {"Co 3d": 93, "F 2p": 3, "Ac 6d": 1, "the rest": 3}, "shares_of_the_highest_filled_state_percent": {"Co 3d": 86, "F 2p": 12, "the rest": 1}, "shares_of_the_lowest_empty_state_percent": {"Co 3d": 86, "F 2p": 2, "Ac 6d": 1, "the rest": 11}}, "ground_state": {"method": "r²SCAN+U", "program": "our DFT code", "energy_above_hull_meV_per_atom": 82, "magnetic_order": "antiferromagnetic"}, "notes_on_the_results": {"notes": ["The highest energy at which Cs 5p holds most of the states is −6.30 eV, and the next band begins 0.35 eV above that.", "The remaining notes are on the crystal's structure and ground state.", "The electrons with a U may settle in several states, and this is the lowest that a search found in this cell."]}, "run_times": {"this_property": ["Our DFT code, r²SCAN+U single point with density of states (18 atoms, 5×5×5 k-mesh, 10×10×10 k-mesh for the density of states, spin-polarised): 4.9 min on 16 vCPUs (Intel Xeon)."]}}